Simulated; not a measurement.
{"formula": "TaMo15", "space_group": "Pm-3m", "property": "relaxed structure and formation energy", "method": {"name": "r²SCAN", "program": "dft", "known_error": "On alloys and other crystals with few anions or none in our tests, it missed measured formation enthalpies by 0.05 eV per atom and volumes by 1.5% on average. Its competing phases and elements may have used any of our builds. Put on one zero, their energies agreed within 0.13 meV per atom in nine of ten, but about one magnetic run in fifty ended in another state."}, "notes": ["A learned potential took the relaxation's first steps, and DFT finished it. No distortion of lower symmetry was looked for, except any that an order of spins or orbitals brings, so the crystal may be unstable against one.", "The values with spin–orbit coupling rest on a further run, with no atom moved. All the others leave it out.", "The hull is built from a list of measured and predicted phases of these elements, in the same method. Most of those were relaxed by a learned potential and then loosely by DFT, which in a few left the potential's cell as it was.", "In our tests the cohesive energies of 22 transition metals missed by 0.4 eV per atom on average, and a compound carries its elements' errors in proportion.", "The states at the Fermi level are averaged over about 0.1 eV.", "A label such as Mo1 counts that element's sites, in the structure's order.", "The formation energy is relative to bcc Ta and bcc Mo.", "Our list of phases has no other structure of this formula, so none was compared."], "structure": {"cell": {"a": 6.317}, "sites": [["Ta", "1a", 0, 0, 0], ["Mo", "1b", 0.5, 0.5, 0.5], ["Mo", "3c", 0, 0.5, 0.5], ["Mo", "3d", 0.5, 0, 0], ["Mo", "8g", 0.2514, 0.2514, 0.2514]], "relaxed_in": "r²SCAN", "before_relaxation": {"source": "a guess, made by putting other elements into another crystal's structure, and relaxing or resizing it with learned potentials", "space_group": "Pm-3m", "cell": {"a": 6.335}, "sites": [["Ta", "1a", 0, 0, 0], ["Mo", "1b", 0.5, 0.5, 0.5], ["Mo", "3c", 0, 0.5, 0.5], ["Mo", "3d", 0.5, 0, 0], ["Mo", "8g", 0.2516, 0.2516, 0.2516]]}}, "values": {"formation_energy_eV_per_atom": -0.036, "energy_above_hull_meV_per_atom": 0, "cohesive_energy_eV_per_atom": 5.81, "band_gap_eV": 0.0, "states_at_fermi_level_per_eV_per_atom": 0.45, "unenhanced_sommerfeld_coefficient_mJ_per_K2_per_mol_of_atoms": 1.07, "density_g_per_cm3": 10.67, "volume_Å3_per_atom": 15.75, "magnetic_order": "none", "formation_energy_with_spin_orbit_eV_per_atom": -0.037, "band_gap_with_spin_orbit_eV": 0.0, "states_at_fermi_level_with_spin_orbit_per_eV_per_atom": 0.45, "dimensions_of_bonding": 3, "is_polar": false, "nearest_neighbours_Å": {"Mo–Mo": 2.72, "Ta–Mo": 2.75}, "neighbours": {"Ta": "14 Mo (8 at 2.75 and 6 at 3.16 Å)", "Mo1": "14 Mo (8 at 2.72 and 6 at 3.16 Å)", "Mo2": "14 Mo (8 at 2.73 and 6 at 3.16 Å)", "Mo3": "12 Mo (8 at 2.74 and 4 at 3.16 Å) and 2 Ta at 3.16 Å", "Mo4": "13 Mo (7 at 2.72 to 2.74 and 6 at 3.14 to 3.18 Å) and 1 Ta at 2.75 Å"}, "lowest_mixture_of_other_formulas": [{"formula": "Mo", "share_of_atoms": 0.583}, {"formula": "Ta3Mo17", "space_group": "C2/m", "share_of_atoms": 0.417, "formation_energy_eV_per_atom": -0.086, "structure_is_from": "our own calculations"}], "energy_above_that_mixture_meV_per_atom": 0}, "notes_on_the_results": {"notes": ["The relaxed crystal is itself among the listed phases, one built by analogy with a form of TaWMo₁₄.", "No lower state came from starting with parallel spins."]}, "run_times": {"relaxation_and_ground_state": ["The learned potential PET-MAD, first guess at the structure, which DFT may not use (16 atoms): 8 s on 4 vCPUs (Intel Xeon).", "r²SCAN single point, 4 runs (16 atoms): from 9 s (128 k-points, light settings) to 18 s (128 k-points, spin-polarised, light settings) on 4 vCPUs (Intel Xeon), summing to 55 s.", "r²SCAN single point (16 atoms, 864 k-points): 8 s on 16 vCPUs (AMD EPYC).", "r²SCAN relaxation (16 atoms, 256 k-points, 5 steps): 12 s on 16 vCPUs (Intel Xeon).", "r²SCAN single point with band energies (16 atoms, 256 k-points, bands at 44 k-points): 8 s on 16 vCPUs (Intel Xeon).", "r²SCAN single point with density of states (16 atoms, 5×5×5 k-mesh, 10×10×10 k-mesh for the density of states): 9 s on 16 vCPUs (AMD EPYC).", "r²SCAN+SOC single point with density of states (16 atoms, 5×5×5 k-mesh, 10×10×10 k-mesh for the density of states): 26 s on 16 vCPUs (AMD EPYC).", "Together these used 21 vCPU-minutes."]}}